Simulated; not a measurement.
{"series": "I on C's site in 3C-SiC, at each charge, as a scatterer of heat", "what_changes": "the charge", "about": "These values are gathered from the members' own records, and the series may have further members that aren't given here. A pair of members is compared in the methods that have both. The methods disagree on it if two put it in opposite orders, each by more than any stated margin, and it's otherwise too close to tell if one is within that margin. Signs are counted likewise. A percentage is null where the mean size is within the margin. Agreement between methods doesn't show that they're right.", "quantities": [{"quantity": "the thermal resistivity that 1e20 defects per cm³ add at 300 K, in m K/kW", "methods_and_checks": ["Each value is from VASP's force constants in that method, our T-matrix for one defect, and phono3py's Boltzmann equation, with our own sum over the three lowest branches. HSE06 and PBEsol take part of their force constants from r²SCAN, so the three aren't independent. Scattering by free carriers is left out, and for dopants that give them the measured added resistivity is typically four times r²SCAN's. For other impurities r²SCAN's is typically off by a factor of 1.6, either way. Both missed our pass mark of 1.5. Defects nearly always lower the conductivity, so the tally of signs says little here."], "members": [{"member": "a charge of +3", "r²SCAN": 4.54, "HSE06": 4.55, "PBEsol": 4.91}, {"member": "a charge of +1", "r²SCAN": 4.18, "HSE06": 4.3, "PBEsol": 4.6}], "agreement": {"all methods": {"on_each_member's_sign": {"agree": 2, "disagree": 0}, "on_each_pair's_order": {"agree": 1, "disagree": 0}}, "HSE06 against r²SCAN": {"on_each_member's_sign": {"agree": 2, "disagree": 0}, "on_each_pair's_order": {"agree": 1, "disagree": 0}, "mean_difference": 0.065, "mean_absolute_difference_as_percent_of_the_mean_size": 1.5, "mean_absolute_difference_in_changes_between_members_as_percent_of_their_mean_size": 30.6}, "PBEsol against r²SCAN": {"on_each_member's_sign": {"agree": 2, "disagree": 0}, "on_each_pair's_order": {"agree": 1, "disagree": 0}, "mean_difference": 0.395, "mean_absolute_difference_as_percent_of_the_mean_size": 9.1, "mean_absolute_difference_in_changes_between_members_as_percent_of_their_mean_size": 13.9}}}, {"quantity": "the fall in the conductivity, as a mean over directions, at 300 K with 1e20 defects per cm³, in per cent", "methods_and_checks": ["Each value is from VASP's force constants in that method, our T-matrix for one defect, and phono3py's Boltzmann equation, with our own sum over the three lowest branches. HSE06 and PBEsol take part of their force constants from r²SCAN, so the three aren't independent. Scattering by free carriers is left out, and for dopants that give them the measured added resistivity is typically four times r²SCAN's. For other impurities r²SCAN's is typically off by a factor of 1.6, either way. Both missed our pass mark of 1.5. Defects nearly always lower the conductivity, so the tally of signs says little here."], "members": [{"member": "a charge of +3", "r²SCAN": 68.4, "HSE06": 70.2, "PBEsol": 69.4}, {"member": "a charge of +1", "r²SCAN": 66.6, "HSE06": 69.0, "PBEsol": 68.0}], "agreement": {"margin": 1.0, "all methods": {"on_each_member's_sign": {"agree": 2, "disagree": 0}, "on_each_pair's_order": {"agree": 1, "disagree": 0}}, "HSE06 against r²SCAN": {"on_each_member's_sign": {"agree": 2, "disagree": 0}, "on_each_pair's_order": {"agree": 1, "disagree": 0}, "mean_difference": 2.1, "mean_absolute_difference_as_percent_of_the_mean_size": 3.1, "mean_absolute_difference_in_changes_between_members_as_percent_of_their_mean_size": 33.3}, "PBEsol against r²SCAN": {"on_each_member's_sign": {"agree": 2, "disagree": 0}, "on_each_pair's_order": {"agree": 1, "disagree": 0}, "mean_difference": 1.2, "mean_absolute_difference_as_percent_of_the_mean_size": 1.8, "mean_absolute_difference_in_changes_between_members_as_percent_of_their_mean_size": 22.2}}}, {"quantity": "the guest's mean stiffness against being moved alone, as a change in per cent from that of the atom that it replaces", "methods_and_checks": ["Each value is from VASP's force constants in that method, our T-matrix for one defect, and phono3py's Boltzmann equation, with our own sum over the three lowest branches. HSE06 and PBEsol take part of their force constants from r²SCAN, so the three aren't independent. Scattering by free carriers is left out, and for dopants that give them the measured added resistivity is typically four times r²SCAN's. For other impurities r²SCAN's is typically off by a factor of 1.6, either way. Both missed our pass mark of 1.5."], "members": [{"member": "a charge of +3", "r²SCAN": -18.0, "HSE06": -20.0, "PBEsol": -22.0}, {"member": "a charge of +1", "r²SCAN": -25.0, "HSE06": -27.0, "PBEsol": -28.0}], "agreement": {"margin": 2.0, "all methods": {"on_each_member's_sign": {"agree": 2, "disagree": 0}, "on_each_pair's_order": {"agree": 1, "disagree": 0}}, "HSE06 against r²SCAN": {"on_each_member's_sign": {"agree": 2, "disagree": 0}, "on_each_pair's_order": {"agree": 1, "disagree": 0}, "mean_difference": -2.0, "mean_absolute_difference_as_percent_of_the_mean_size": 9.3, "mean_absolute_difference_in_changes_between_members_as_percent_of_their_mean_size": 0.0}, "PBEsol against r²SCAN": {"on_each_member's_sign": {"agree": 2, "disagree": 0}, "on_each_pair's_order": {"agree": 1, "disagree": 0}, "mean_difference": -3.5, "mean_absolute_difference_as_percent_of_the_mean_size": 16.3, "mean_absolute_difference_in_changes_between_members_as_percent_of_their_mean_size": 14.3}}}]}